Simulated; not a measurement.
{"formula": "CeMnPuO6", "space_group": "P4_2nm", "property": "orbital make-up of the electronic states", "method": {"name": "r²SCAN+U (U = 1 eV on Ce, 1.7 eV on Mn and 1 eV on Pu), with Löwdin's projections of the states", "program": "dft", "known_error": "We haven't tested it with a U on an f shell, and without a U another choice of orbitals often changes a share by 10 to 60% of itself, and typically moves a centre by 0.1 eV, or by 0.3 for an early metal's d and 0.7 for a metal's p."}, "notes": ["The DFT code projects the states on free atoms' orbitals, made orthogonal by Löwdin's method, and our own script averages over energy, so counts and shares are approximate.", "A shell's centre is the mean energy of the middle 80% of its filled states, over all its element's atoms, and its marks are the means around their 10% and 90% points. Its count includes its share of the bonds, so a formally empty shell has one too.", "What a shell has below the lowest energy that is counted, as in the 2s bands of N, O and F, is left out, so its count can be short.", "Energies are from the valence-band top, and states are counted down to −12 eV. A shell may have gaps between its marks, so its centre is a mean and needn't be a level. Weight in a distant band can pull a mark far out, and the centre too.", "The U lowers the filled states of the shell that it acts on and raises the empty ones, so these figures depend on its size.", "In reality the 5f states of Pu are much changed by spin–orbit coupling and by correlation, which are left out, so their figures are only a rough guide.", "The shares of the highest filled and the lowest empty state are means over any states that are degenerate with them. Those within 0.3 eV can differ, since a flatter band nearby can outweigh that state.", "The rest of the states lies in shells that aren't named, such as most elements' outer s, or in no orbital, as between the atoms. Most metals' empty p shells aren't projected on, so their neighbours' counts and shares take in part of that weight.", "The d shells of Ce and Pu are wide enough to take in part of the neighbours' states, so their weight in the filled states can be too high.", "These states are calculated without spin–orbit coupling, which would split Ce 4f.", "The remaining notes are on the crystal's structure and ground state.", "In our tests on oxides, the gap in r²SCAN with a U missed measured ones by 0.5 eV on average, and was about as often too wide as too narrow.", "r²SCAN+U can choose the wrong magnetic order, or give one to a crystal that really has none."], "caution": "The crystal's structure or ground state is in some doubt; see the notes after the results.", "values": {"filled_shells": {"Ce 5d": {"electrons_per_atom": 1.4, "centre_eV": -3.8, "lower_mark_eV": -5.2, "upper_mark_eV": -1.9}, "Ce 4f": {"electrons_per_atom": 0.9, "centre_eV": -2.18, "lower_mark_eV": -3.8, "upper_mark_eV": -1.0}, "Mn 3d": {"electrons_per_atom": 4.9, "centre_eV": -3.91, "lower_mark_eV": -5.4, "upper_mark_eV": -1.4}, "Pu 6d": {"electrons_per_atom": 1.4, "centre_eV": -3.94, "lower_mark_eV": -5.3, "upper_mark_eV": -2.3}, "Pu 5f": {"electrons_per_atom": 4.7, "centre_eV": -2.26, "lower_mark_eV": -3.8, "upper_mark_eV": -0.8}, "O 2p": {"electrons_per_atom": 4.7, "centre_eV": -3.13, "lower_mark_eV": -5.0, "upper_mark_eV": -1.5}}, "shares_within_0.3_eV_of_the_valence_band_top_percent": {"O 2p": 41, "Mn 3d": 23, "Pu 5f": 21, "Ce 4f": 5, "Ce 5d": 2, "Pu 6d": 2, "the rest": 6}, "shares_within_0.3_eV_of_the_conduction_band_bottom_percent": {"Pu 5f": 59, "Ce 4f": 17, "O 2p": 12, "Mn 3d": 8, "Ce 5d": 1, "the rest": 3}, "shares_of_the_highest_filled_state_percent": {"O 2p": 42, "Mn 3d": 21, "Pu 5f": 21, "Ce 4f": 6, "Ce 5d": 4, "Pu 6d": 1, "the rest": 6}, "shares_of_the_lowest_empty_state_percent": {"Pu 5f": 42, "Ce 4f": 24, "O 2p": 15, "Mn 3d": 12, "Ce 5d": 3, "the rest": 4}, "other_spins_edge_below_the_valence_band_top_eV": 1.25, "other_spins_edge_above_the_conduction_band_bottom_eV": 0.5, "top_and_bottom_have_opposite_spins": false}, "structure": {"cell": {"a": 5.055, "c": 9.795}, "sites": [["Ce", "2a", 0, 0, 0], ["Mn", "2a", 0, 0, 0.3275], ["Pu", "2a", 0, 0, 0.6575], ["O", "4c", 0.1771, 0.1771, 0.4809], ["O", "4c", 0.1881, 0.1881, 0.8159], ["O", "4c", 0.1848, 0.1848, 0.1781]], "relaxed_in": "r²SCAN+U (U = 1 eV on Ce, 1.7 eV on Mn and 1 eV on Pu)", "starting_structure": "a calculated one from the Alexandria database"}, "ground_state": {"method": "r²SCAN+U", "program": "dft", "energy_above_hull_meV_per_atom": 224, "magnetic_order": "ferromagnetic"}, "notes_on_the_results": {"notes": ["The remaining notes are on the crystal's structure and ground state.", "The ground state's moments on plutonium are the spins alone, without the orbital moments that spin–orbit coupling brings. The real moments on plutonium, and their order, may be quite different, or they may vanish.", "The gap depends on the magnetic order: on the k-points of the final runs in r²SCAN+U, an order with opposed spins at +7.7 meV per Mn or Pu atom has a gap about 0.4 eV wider than the given order's.", "An order of the f orbitals strains the crystal by up to 0.4% and shifts atoms by up to 0.02 Å, which is averaged out in the structure that is given.", "The electrons with a U may settle in several states, and this is the lowest that a search found in this cell."]}, "run_times": {"this_property": ["r²SCAN+U single point with density of states (18 atoms, 108 k-points, 726-point k-mesh for the density of states, spin-polarised): 2.3 min on 16 vCPUs (AMD EPYC)."]}}